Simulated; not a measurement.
{"formula": "BaCd3Br8", "space_group": "R-3m", "property": "spin–orbit splittings at the band edges", "method": {"name": "r²SCAN with spin–orbit coupling", "program": "dft", "known_error": "In our tests on 11 semiconductors with no atom heavier than tellurium, r²SCAN's split-off energies were typically 5% under the measured ones (in Carrier and Wei, arXiv:cond-mat/0403409), while its gaps are usually too narrow, and its spin splittings have had only one test against measurement (Sakano et al., arXiv:1205.3005)."}, "notes": ["The bands, and so the gap, were made self-consistent with spin–orbit coupling, with no atom moved.", "The crystal has an inversion, which with time reversal keeps every level twofold, so no band's spins are split.", "Coordinates of k are in the reciprocal axes of the conventional cell.", "The remaining notes are on the crystal's structure and ground state.", "The gap of a halide in r²SCAN+rVV10 is typically 25 to 35% too narrow, by our tests."], "caution": "Some of these results are doubtful; see the notes after them.", "structure": {"cell": {"a": 8.423, "c": 18.663}, "sites": [["Ba", "3a", 0, 0, 0], ["Cd", "9e", 0.5, 0, 0], ["Br", "6c", 0, 0, 0.2501], ["Br", "18h", 0.1478, 0.8522, 0.5826]], "relaxed_in": "r²SCAN+rVV10", "starting_structure": "a calculated one from the Alexandria database"}, "values": {"r²SCAN_gap_without_the_coupling_eV": 3.11, "r²SCAN_gap_with_the_coupling_eV": 3.04, "valence_top_at": "Γ", "conduction_bottom_at": "Γ", "valence_spin_splitting_meV": 0, "valence_spin_splitting_coefficient_α_eV_Å": 0, "conduction_spin_splitting_meV": 0, "conduction_spin_splitting_coefficient_α_eV_Å": 0}, "ground_state": {"method": "r²SCAN+rVV10", "program": "dft", "energy_above_hull_meV_per_atom": 86, "magnetic_order": "none"}, "notes_on_the_results": {"notes": ["Without the coupling, the valence edge at the zone-boundary point k = (0, 0.5, 1) has three levels within 229 meV. With it, the second pair of levels there lies 162 meV lower than the first, and the third 229 meV lower. The closest fit to one threefold level has a split-off energy of under 1 meV. That doesn't count as a value, since the fit misses one of the levels by 7.7 meV.", "Without the coupling, the conduction edge isn't a threefold level that lies clear of the other bands, so it gets no split-off energy."]}, "run_times": {"this_property": ["r²SCAN single point, 2 runs (12 atoms): 9 s (3×3×3 k-mesh) and 15 s (98 k-points) on 4 vCPUs (Intel Xeon).", "r²SCAN single point with band energies, 2 runs (12 atoms, 3×3×3 k-mesh): 14 s (bands at 17 k-points) and 21 s (bands at 43 k-points) on 4 vCPUs (Intel Xeon).", "r²SCAN+SOC single point with band energies (12 atoms, 3×3×3 k-mesh, with a search for the band edges over many further k-points): 16 s on 16 vCPUs (Intel Xeon).", "Together these used 8.2 vCPU-minutes."]}}